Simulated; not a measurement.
{"formula": "LaNiO3", "space_group": "Pnma", "property": "a calculation that gave no result", "of": {"calculation": "magnetocrystalline anisotropy", "settings": {"functional": "r2SCAN", "self-consistent": false}}, "method": {"name": "magnetocrystalline anisotropy, for the crystal as relaxed in r²SCAN+U (U = 2.4 eV on Ni)", "program": "dft"}, "notes": ["The remaining notes are on the crystal's structure and ground state.", "r²SCAN+U can choose the wrong magnetic order, or give one to a crystal that really has none."], "caution": "The crystal's structure or ground state is in some doubt; see the notes after the results.", "structure": {"cell": {"a": 5.403, "b": 7.67, "c": 5.496}, "sites": [["La", "4c", 0.0086, 0.25, 0.4968], ["Ni", "4a", 0, 0, 0], ["O", "4c", 0.498, 0.25, 0.5625], ["O", "8d", 0.2401, 0.5338, 0.7404]], "relaxed_in": "r²SCAN+U (U = 2.4 eV on Ni)", "starting_structure": "a calculated one from the Alexandria database"}, "ground_state": {"method": "r²SCAN+U", "program": "dft", "energy_above_hull_meV_per_atom": 0, "magnetic_order": "ferromagnetic"}, "notes_on_the_results": {"notes": ["The anisotropy is not settled, since the spins' response to spin–orbit coupling could not be solved.", "The remaining notes are on the crystal's structure and ground state.", "The crystal comes out as a metal with its U, which suits insulators: a U favours moments, and an order of charges or orbitals that would open a gap can be missed."]}, "run_times": {"this_calculation": ["r²SCAN single point with force-theorem magnetic anisotropy, stopped by an error (20 atoms, 245 k-points, spin-polarised): 90 s on 16 vCPUs (AMD EPYC)."]}}